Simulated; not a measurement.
{"formula": "ScZnAl", "space_group": "Immm", "property": "magnetic ground state among collinear orders", "method": {"name": "r²SCAN", "program": "dft", "known_error": "On metals with no moment on V to Ni or in an f shell in our tests, it told rightly whether a magnet has a net moment or is an antiferromagnet in 4 of 7, gave moments to 7 of 18 that have no magnetic order, and made weak magnets' moments several times too large. Its competing phases and elements may have used any of our builds. Put on one zero, their energies agreed within 0.13 meV per atom in nine of ten, but about one magnetic run in fifty ended in another state."}, "notes": ["The moments are spins alone, and a site's is that within a sphere whose radius is about 0.4 of its atom's shortest bond."], "caution": "Some of these results are doubtful; see the notes after them.", "values": {"magnetic_order": "ferromagnetic", "kind_of_order_is_decided_in_this_method": false, "net_moment_μB_per_formula_unit": 0.15, "magnetisation_T": 0.034, "site_moments_μB": {"Sc": 0.09}, "spin_polarisation_at_fermi_level_percent": -10, "list_of_orders": [{"order": "parallel spins", "energy_meV_per_magnetic_atom": 0}, {"order": "no moments", "energy_meV_per_magnetic_atom": 1.8}]}, "structure": {"cell": {"a": 4.354, "b": 6.43, "c": 7.596}, "sites": [["Sc", "4g", 0, 0.2516, 0], ["Zn", "4i", 0, 0, 0.3359], ["Al", "4j", 0.5, 0, 0.1697]], "relaxed_in": "r²SCAN", "starting_structure": "a calculated one, made by putting other elements into a structure from the Materials Project or the Crystallography Open Database and relaxing it with the learned potential PET-OMat"}, "ground_state": {"method": "r²SCAN", "program": "dft", "energy_above_hull_meV_per_atom": 22}, "notes_on_the_results": {"notes": ["By their coarse meshes of k-points, the list's energies can be several meV off.", "The polarisation is averaged over about 0.1 eV, and is negative since it favours the minority spin.", "The crystal lies 22 meV per atom above another structure of this formula, one from our own calculations in space group P6_3mc.", "The magnetic order is undecided, since the lowest states are too close to rank with confidence. The values are for one of them. DFT often gives a metal weak moments that the real one lacks, so this one's may not be real.", "This is the lowest state found from seven collinear starts. The list's distances and energies, per Sc, are from rougher runs with fewer k-points, on the structure relaxed from parallel spins. With the two compared states relaxed and with the full k-points, the best other state lies 1.3 meV per Sc higher."]}}